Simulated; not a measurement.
{"formula": "LiSr2PtO6", "space_group": "P2_1/c", "property": "magnetic ground state among collinear orders", "method": {"name": "r²SCAN", "program": "dft", "known_error": "On oxides and halides that come out as metals without a U in our tests, it told rightly whether a magnet has a net moment or is an antiferromagnet in 25 of 44, and gave moments to 32 of 38 that have no magnetic order. Its competing phases and elements may have used any of our builds. Put on one zero, their energies agreed within 0.13 meV per atom in nine of ten, but about one magnetic run in fifty ended in another state."}, "notes": ["The moments are spins alone, and a site's is that within a sphere whose radius is about 0.4 of its atom's shortest bond.", "A label such as O1 counts that element's sites, in the structure's order.", "The values with spin–orbit coupling rest on a further run, with no atom moved and the spins started along c. All the others leave it out.", "Without a U, r²SCAN can turn an insulating oxide or halide with moments into a metal.", "The magnetic orders were compared without spin–orbit coupling, which is strong on Pt, and can change which is lowest.", "r²SCAN can give a metal moments that are too large, or that the real one lacks, and can choose the wrong order."], "caution": "Some of these results are doubtful; see the notes after them.", "values": {"magnetic_order": "antiferromagnetic", "kind_of_order_is_decided_in_this_method": true, "net_moment_μB_per_formula_unit": 0.0, "site_moments_μB": {"Pt": [0.79, -0.79], "O1": [0.24, -0.24], "O2": [0.23, -0.23, 0.2, -0.2], "O3": [0.22, -0.22, 0.19, -0.19]}, "with_spin_orbit": {"sizes_of_spin_moments_μB": {"Pt": 0.71, "O": 0.2}}, "without_it_on_the_same_k_points": {"sizes_of_spin_moments_μB": {"Pt": 0.78, "O": 0.22}}, "list_of_orders": [{"order": "the ground state's order (spins opposed in 3/5 of the Pt–Pt pairs at 5.57 Å and all at 5.61 Å)", "energy_meV_per_magnetic_atom": -37}, {"order": "spins opposed in 4/5 of the Pt–Pt pairs at 5.57 Å and none at 5.61 Å", "energy_meV_per_magnetic_atom": -36}, {"order": "spins opposed in 3/5 of the Pt–Pt pairs at 5.57 Å and none at 5.61 Å", "energy_meV_per_magnetic_atom": -34}, {"order": "spins opposed in 2/5 of the Pt–Pt pairs at 5.57 Å and all at 5.61 Å", "energy_meV_per_magnetic_atom": -28}, {"order": "parallel spins", "energy_meV_per_magnetic_atom": 0}]}, "structure": {"cell": {"a": 5.598, "b": 5.548, "c": 9.648, "beta": 125.42}, "sites": [["Li", "2a", 0, 0, 0], ["Sr", "4e", 0.2513, 0.0167, 0.7493], ["Pt", "2d", 0.5, 0, 0.5], ["O", "4e", 0.2124, 0.0024, 0.2587], ["O", "4e", 0.2639, 0.7215, 0.0245], ["O", "4e", 0.3041, 0.2364, 0.0234]], "relaxed_in": "r²SCAN", "starting_structure": "a calculated one from the Alexandria database"}, "ground_state": {"method": "r²SCAN", "program": "dft", "energy_above_hull_meV_per_atom": 54}, "notes_on_the_results": {"notes": ["By their coarse meshes of k-points, the list's energies can be several meV off.", "Spins are opposed in all of the Pt–Pt pairs at 5.55 Å and in half at 5.57 Å. The spins form alternating (1 1 −1) layers, 3.9 Å apart.", "This is the lowest state found from nine collinear starts. The list's distances and energies, per Pt, are from rougher runs with fewer k-points, on the structure relaxed from parallel spins. With the two compared states relaxed and with the full k-points, this state lies 40 meV per Pt below parallel spins. The list leaves out further states, from −19.8 up."]}}